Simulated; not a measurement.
{"formula": "GdBiO3", "space_group": "Cm", "property": "magnetic ground state among collinear orders", "method": {"name": "r²SCAN", "program": "dft", "known_error": "On compounds whose moments are Gd's in our tests, it told rightly whether a magnet has a net moment or is an antiferromagnet in 74 of 88, and gave a net moment to 14 of the 68 antiferromagnets. Its competing phases and elements may have used one too. Put on one zero, their energies agreed within 0.13 meV per atom in nine of ten, but about one magnetic run in fifty ended in another state."}, "notes": ["The moments are spins alone, and a site's is that within a sphere whose radius is about 0.4 of its atom's shortest bond.", "The values with spin–orbit coupling rest on a further run, with no atom moved and the spins started along c. All the others leave it out.", "With spin–orbit coupling a gap in r²SCAN is usually too narrow, so it needn't be nearer the real one than the gap without."], "caution": "Some of these results are doubtful; see the notes after them.", "values": {"magnetic_order": "antiferromagnetic", "kind_of_order_is_decided_in_this_method": true, "net_moment_μB_per_formula_unit": 0.0, "site_moments_μB": {"Gd": [6.84, -6.84]}, "with_spin_orbit": {"sizes_of_spin_moments_μB": {"Gd": 6.81}}, "without_it_on_the_same_k_points": {"sizes_of_spin_moments_μB": {"Gd": 6.84}}, "list_of_orders": [{"order": "the ground state's order (spins opposed in all of the Gd–Gd pairs at 4.24 Å, all at 4.45 Å and all at 4.47 Å)", "energy_meV_per_magnetic_atom": -0.7}, {"order": "spins opposed in all of the Gd–Gd pairs at 4.24 Å, all at 4.45 Å and none at 4.47 Å", "energy_meV_per_magnetic_atom": -0.6}, {"order": "spins opposed in none of the Gd–Gd pairs at 4.24 Å, 2/3 at 4.45 Å and all at 4.47 Å", "energy_meV_per_magnetic_atom": -0.4}, {"order": "spins opposed in all of the Gd–Gd pairs at 4.24 Å, 1/3 at 4.45 Å and all at 4.47 Å", "energy_meV_per_magnetic_atom": -0.4}, {"order": "parallel spins", "energy_meV_per_magnetic_atom": 0}]}, "structure": {"cell": {"a": 8.934, "b": 8.694, "c": 4.452, "beta": 89.48}, "sites": [["Gd", "4b", 0, 0.2441, 0], ["Bi", "2a", 0.1872, 0, 0.5162], ["Bi", "2a", 0.7133, 0, 0.64], ["O", "2a", 0.1074, 0, 0.9812], ["O", "2a", 0.4974, 0, 0.856], ["O", "4b", 0.0345, 0.1859, 0.4924], ["O", "4b", 0.2593, 0.3202, 0.9395]], "relaxed_in": "r²SCAN", "starting_structure": "a calculated one from the Alexandria database"}, "ground_state": {"method": "r²SCAN", "program": "dft", "energy_above_hull_meV_per_atom": 72}, "notes_on_the_results": {"notes": ["By their coarse meshes of k-points, the list's energies can be several meV off.", "The lowest orders that were compared lie within 1 meV per magnetic atom of each other, so in this method the crystal would order only below about 10 K, if at all, unless other pairs of spins couple more strongly.", "Spins are opposed in all of the Gd–Gd pairs at 4.24 Å and in all at 4.45 Å. The pairs that O bridges at over 140° are Gd–O–Gd at 4.45 Å (148 to 150°) and 4.47 Å (147°), all opposed.", "This is the lowest state found from nine collinear starts. The list's distances and energies, per Gd, are from rougher runs with fewer k-points, on the structure relaxed from parallel spins. With the full k-points, and relaxed only where that promised a gain, this state lies 0.7 meV per Gd below parallel spins. Relaxing this order promised next to no gain, so its structure is the one to which the parallel start relaxed. The list leaves out further states, from −0.4 up.", "Without spin–orbit coupling, a wide gap in r²SCAN of an oxide of Bi is typically within about 10% of the measured edge of absorption."]}}